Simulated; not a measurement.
{"formula": "Cs2ScGaSe4", "space_group": "Fddd", "property": "orbital make-up of the electronic states", "method": {"name": "r²SCAN+rVV10, with Löwdin's projections of the states", "program": "our DFT code", "known_error": "In our tests on 61 crystals, our DFT code and VASP agreed within 0.05 eV on a centre and 1 point on a share nine times in ten, but another choice of orbitals often changes a share by 10 to 60% of itself, and typically moves a centre by 0.1 eV, or by 0.3 for an early metal's d and 0.7 for a metal's p."}, "notes": ["Our DFT code projects the states on free atoms' orbitals, made orthogonal by Löwdin's method, and our own script averages over energy, so counts and shares are approximate.", "A shell's centre is the mean energy of the middle 80% of its filled states, over all its element's atoms, and its marks are the means around their 10% and 90% points. Its count includes its share of the bonds, so a formally empty shell has one too.", "Energies are from the valence-band top, and states are counted down to −17 eV. A shell may have gaps between its marks, so its centre is a mean and needn't be a level. Weight in a distant band can pull a mark far out, and the centre too.", "The shares of the highest filled and the lowest empty state are means over any states that are degenerate with them. Those within 0.3 eV can differ, since a flatter band nearby can outweigh that state.", "The rest of the states lies in shells that aren't named, such as most elements' outer s, or in no orbital, as between the atoms. At the lowest empty state it is so large that the named shells are a poor description. Most metals' empty p shells aren't projected on, so their neighbours' counts and shares take in part of that weight.", "The empty d shell of Cs isn't projected on, so the other atoms' shares take in part of that weight.", "The d shell of Sc is wide enough to take in part of the neighbours' states, so its weight in the filled states can be too high.", "These states are calculated without spin–orbit coupling, which would split Cs 5p and Se 4p.", "The remaining notes are on the crystal's structure and ground state.", "The gap in r²SCAN+rVV10 is typically 20 to 30% too narrow, by our tests."], "structure": {"origin_choice": 2, "cell": {"a": 6.135, "b": 14.253, "c": 25.657}, "sites": [["Cs", "16g", 0.125, 0.125, 0.3029], ["Sc", "8a", 0.125, 0.125, 0.125], ["Ga", "8b", 0.125, 0.125, 0.625], ["Se", "32h", 0.1098, 0.2772, 0.8218]], "relaxed_in": "r²SCAN+rVV10", "starting_structure": "a calculated one from the Alexandria database"}, "values": {"filled_shells": {"Cs 5p": {"electrons_per_atom": 6.0, "centre_eV": -7.94, "lower_mark_eV": -8.1, "upper_mark_eV": -7.8}, "Sc 3d": {"electrons_per_atom": 1.7, "centre_eV": null, "lower_mark_eV": null, "upper_mark_eV": -0.7}, "Ga 4s": {"electrons_per_atom": 1.0, "centre_eV": -6.9, "lower_mark_eV": -12.5, "upper_mark_eV": -5.3}, "Ga 4p": {"electrons_per_atom": 1.8, "centre_eV": null, "lower_mark_eV": null, "upper_mark_eV": -2.1}, "Se 4p": {"electrons_per_atom": 4.8, "centre_eV": -1.44, "lower_mark_eV": -3.3, "upper_mark_eV": -0.5}}, "shares_within_0.3_eV_of_the_valence_band_top_percent": {"Se 4p": 96, "Sc 3d": 1, "the rest": 2}, "shares_within_0.3_eV_of_the_conduction_band_bottom_percent": {"Sc 3d": 43, "Ga 4s": 14, "Se 4p": 6, "Ga 4p": 2, "the rest": 34}, "shares_of_the_highest_filled_state_percent": {"Se 4p": 98, "the rest": 2}, "shares_of_the_lowest_empty_state_percent": {"Sc 3d": 28, "Ga 4s": 16, "Se 4p": 5, "the rest": 51}}, "ground_state": {"method": "r²SCAN+rVV10", "program": "our DFT code", "energy_above_hull_meV_per_atom": 71, "magnetic_order": "none"}, "notes_on_the_results": {"notes": ["Part of Sc 3d lies far down, among the s bands, which pull its lower mark down to −7.9 eV, and can pull its centre too, which comes out at −1.62 eV, so neither is given as a value.", "Part of Ga 4p lies far down, among the s bands, which pull its lower mark down to −11.7 eV, and can pull its centre too, which comes out at −5.13 eV, so neither is given as a value.", "The highest energy at which Cs 5p holds most of the states is −7.79 eV, and the next band begins 2.25 eV above that."]}, "run_times": {"this_property": ["Our DFT code, r²SCAN+rVV10 single point with density of states (16 atoms, 5×5×5 k-mesh, 10×10×10 k-mesh for the density of states): 2.1 min on 16 vCPUs (Intel Xeon)."]}}